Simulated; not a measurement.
{"formula": "BaSrO2", "space_group": "R-3m", "property": "point defect", "of": {"defect": "Sr vacancy"}, "method": {"name": "HSE06 supercell at one k-point, with the atoms held where r²SCAN left them after a search in PBEsol, and corrected for its size", "program": "VASP 6.6.1, with our DFT code for the band gap and the permittivities, and pydefect 0.10.1 for the correction", "known_error": "This sort of defect wasn't checked systematically, but donors' levels deeper than 0.1 eV were 0.3 eV from measured ones on average, and anion vacancies' 0.5 eV; it binds localised holes less deeply than our study in r²SCAN, by up to 2 eV in the widest gaps."}, "notes": ["Charges from +4 to −2 were calculated, in a supercell of 48 atoms whose images lie 10.0 Å apart. There, at one mean-value k-point, away from Γ, VASP relaxed 30 defect structures with PBEsol, and then, with r²SCAN, the best at each charge that the defect held. A relaxation stops, often at its first step in the second functional, once it is predicted to gain under 4 meV more in the first or 8 meV in the second, and that gain is counted. One that runs out of steps may have up to 50 meV left. The size correction (after Kumagai and Oba) uses a static permittivity of 28 to 29 by axis.", "Only the nearest neighbours are listed, so longer bonds may be left out.", "The remaining notes are on the crystal's structure and ground state.", "The gap in r²SCAN is typically 20 to 30% too narrow, by our tests."], "caution": "Some of these results are doubtful; see the notes after them.", "structure": {"cell": {"a": 3.775, "c": 18.621}, "sites": [["Ba", "3a", 0, 0, 0], ["Sr", "3b", 0, 0, 0.5], ["O", "6c", 0, 0, 0.2448]], "relaxed_in": "r²SCAN", "starting_structure": "a calculated one from the Materials Project"}, "values": {"host_band_gap_eV": 4.0, "stable_charges": null, "transition_levels": [{"charges": "0/-1", "above_valence_band_eV": null, "below_conduction_band_eV": null}, {"charges": "-1/-2", "above_valence_band_eV": 0.7, "below_conduction_band_eV": 3.3}]}, "ground_state": {"method": "r²SCAN", "program": "our DFT code", "energy_above_hull_meV_per_atom": 23, "magnetic_order": "none"}, "notes_on_the_results": {"notes": ["VASP then ran HSE06 on three of the defect's structures and on the perfect cell, with the atoms held. Those are the states that were stable in r²SCAN or might become so, and the hybrid hasn't tested any other charge. The valence-band top is the perfect cell's highest level, moved by r²SCAN's step from its k-point to the true top, and the gap of 4.0 eV is HSE06's by our DFT code.", "A hybrid can put a charge's structures and spins in another order than r²SCAN does, and tends to favour bonds between anions. So any other one that r²SCAN had relaxed was to be repeated too, if by r²SCAN's differences of energy it would come within 0.2 eV of being stable in HSE06, within 0.5 eV at a charge that HSE06 hadn't yet run, or within 0.8 eV where it has more such bonds than r²SCAN's choice. Five such states at a charge of +4, +3, +2 and +1 were left out, since r²SCAN holds their carriers only loosely. One of them is probably stable all the same. No other came so near.", "As the Fermi level rises through the gap, the defect's charge seems to go from 0 to −1, then −2. (−1/−2) lies 0.70 eV above the valence-band top and 3.30 eV below the conduction-band bottom. No positive state was found to be stable in the gap.", "At a charge of −2, its 6 nearest O (at first 2.62 Å away) move about 0.3 Å outwards. At a charge of −1, with one unpaired electron and 75% of the atoms' spin on one O, its 6 nearest O (at first 2.62 Å away) move about 0.3 Å outwards. At a charge of 0, one O atom nearby moves 2.8 Å, into the empty site, and then has 1 O at 1.49 Å.", "At a charge of 0, HSE06 leaves a force of 0.7 eV/Å, net of any in the perfect cell, on an atom, so that state might gain up to some tenths of an eV by relaxing. With self-interaction taken out, the study in r²SCAN traps a hole 1.04 eV from the valence-band top, at a charge of −1. Methods can differ by half an eV or more on such a carrier, even on one structure.", "At a charge of 0 or above, the vacancy's holes can bond the anions around it in many ways. So further starting structures brought those anions together, or moved one towards the empty site. The most promising new structures, if any, were also relaxed in r²SCAN, and count where it finds them clearly lower. A still lower one isn't ruled out. At a charge of +3, r²SCAN's own state would be stable. It is left out, since this method can't put a further hole's energy on the same footing as the trapped first one's, so the defect may well turn positive.", "These further numbers aren't settled. In r²SCAN, a state at a charge of +3 lies 0.30 eV below the two that cross at (0/−1). That study leaves it out, since it can't put a further, loosely held hole on the same footing as the trapped first one, and the hybrid hasn't tested that charge. That leaves the list of stable charges and the level (0/−1) unsettled.", "The study in r²SCAN has these doubts, which the hybrid hasn't tested. With the Fermi level at the valence-band top, Ba on Sr's site and a distant vacancy of Ba together seem to cost less, so there this vacancy may turn into such a pair.", "HSE06 often makes so wide a gap too narrow, by a few tenths of an eV or, in the widest, by over 2 eV, so levels may lie further from one edge or both than is given, and one just inside the true gap may be missed.", "Separate calculations, on this crystal or similar ones, suggest that, at a charge of 0, −1 or −2, the vacancy may have a lower structure than this search found. So the values that this is estimated to change most aren't given, and others may be off by some tenths of an eV. The other values and notes are for the structures that were found, which may persist behind a barrier that wasn't calculated.", "The remaining notes are on the crystal's structure and ground state.", "Learned potentials relaxed some other structures of this formula and put them higher, and DFT didn't calculate them, so one may still be lower."]}, "run_times": {"this_property": ["Our DFT code, r²SCAN single point (4 atoms, 108 k-points): 3 s on 4 vCPUs (Intel Xeon 6975P-C).", "Our DFT code, HSE06 single point (4 atoms, 64 k-points): 4 s on 16 vCPUs (AMD EPYC).", "Our DFT code, r²SCAN single point with band energies (4 atoms, 256 k-points, bands at 4 k-points): 4 s on 4 vCPUs (AMD EPYC 9R45).", "Our DFT code, r²SCAN DFPT Γ-point phonons, permittivity and Born charges with their ground state (4 atoms, 108 k-points, further k-points of its own for the field's response): 30 s on 4 vCPUs (Intel Xeon Platinum 8259CL).", "pydefect, finite-size charge corrections, 37 runs: 1 to 3 s each on 4 vCPUs, summing to 80 s.", "Its runs, timed or not, include those on the perfect crystal, and the semilocal search for the defect's structures."]}}